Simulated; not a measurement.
{"material": "amorphous In₅₆Ga₄₄ oxide", "family": "amorphous oxide semiconductors", "design": {"base": "In", "second": "Ga", "second_percent": 44, "third": null, "third_percent": 0, "fourth": null, "fourth_percent": 0}, "nominal_atomic_percent": {"Ga": 17.6, "In": 22.4, "O": 60.0}, "method": "One cell of this glass, which learned potentials quenched from the melt and DFT then relaxed. One cell's values scatter about the glass's. Springs kept the hot anions from pairing. So fast a quench leaves more disorder than a real glass has, and the composition may really crystallise or unmix. VASP then calculated the cells in r²SCAN+rVV10 at one k-point, without spin. A cell counts as relaxed if no force is over 0.15 eV/Å. A learned potential proposes how the ions follow a strain or a field, and directions in which it slides are pinned. That can leave one cell's modulus a fifth too high. The moduli are Voigt's averages, an upper bound. Neighbours are counted within 1.32 times the cation's usual distance to its three nearest anions, and their means are over the cations. The mean bond length averages each kind of bond's median. The formation energy is from the elements' crystals and molecules, whose runs had their own cutoff and k-meshes, with no correction. The electrons' responses are plain r²SCAN's. The spectrum is of independent electrons on a finer mesh, with the empty bands raised by HSE06's shift. Tauc's line is fitted where α is 30,000 to 200,000 per cm, and no gap is given where it ends well below the cells' lowest transitions. The index is at 633 nm, from ε∞ in a finite field, with that spectrum's dispersion.", "check_against_measurements": {"summary": "Against measurements on dense films and bulk glasses of oxides and oxynitrides, this method's mean error, and its root-mean-square error in a change, were: density 1% low and 5% (45 cases); Young's modulus 18% low and 21% (29 cases); index 1% high and 3% (34 cases); dielectric constant κ 3% low and 37% (76 cases); Tauc gap 13% low and 23% (31 cases, and 1 with no value). Over amorphous materials of all sorts, they were 1% high and 2% for 50 bond lengths, and 1% high and 13% for 53 coordination numbers. No formation energy or thermal conductivity was compared.", "properties": {"density": {"bar": "met", "least_change_taken_as_resolved": "12%"}, "Young's modulus": {"bar": "missed, with an error in a change of 21% (23% among films), against a bar of 11% and 64% for predicting no change", "least_change_taken_as_resolved": "26%"}, "refractive index": {"bar": "missed, with an error in a change of 4.1% among films, against a bar of 3.5% and 19% for predicting no change", "least_change_taken_as_resolved": "7%"}, "dielectric constant κ": {"bar": "missed, with an error in a change of 37% (45% among films), against a bar of 15% and 90% for predicting no change", "least_change_taken_as_resolved": "57%"}, "mean bond length": {"bar": "missed, with an error in a change of 2.7% among films, against a bar of 2% and 22% for predicting no change", "least_change_taken_as_resolved": "4%"}, "mean coordination number": {"bar": "missed, with an error in a change of 13% (15% among films), against a bar of 10% and 69% for predicting no change", "least_change_taken_as_resolved": "17%"}}}, "atoms_in_the_cell": {"Ga": 18, "In": 22, "O": 60}, "density_g_per_cm3": 6.306, "youngs_modulus_gpa": 129.67, "mean_coordination": 5.175, "mean_bond_length_angstrom": 2.053, "formation_energy_ev_per_atom": -1.887, "bulk_modulus_gpa": 116.576, "shear_modulus_gpa": 49.319, "failures": [], "structure_from_the_learned_potential": {"cubic_cell_side_angstrom": 10.795, "positions_angstrom": {"Ga": [[0.499, 7.396, 7.498], [9.237, 6.528, 2.747], [1.982, 9.566, 2.941], [6.629, 4.156, 8.091], [10.321, 0.428, 1.075], [8.14, 9.528, 0.069], [3.845, 4.065, 8.715], [9.523, 8.744, 5.336], [8.504, 5.892, 6.47], [6.026, 5.776, 3.406], [5.87, 7.448, 0.508], [9.212, 0.342, 3.607], [3.18, 3.129, 0.978], [4.757, 2.232, 6.222], [1.057, 2.478, 9.921], [3.03, 1.154, 8.389], [1.159, 6.536, 4.401], [8.916, 3.015, 10.404]], "In": [[6.005, 4.008, 0.809], [3.982, 1.082, 3.107], [3.405, 10.009, 10.635], [8.057, 3.724, 4.238], [0.457, 3.431, 2.671], [6.637, 0.048, 5.294], [0.901, 5.285, 10.136], [3.346, 7.447, 8.803], [8.677, 1.906, 6.922], [5.238, 6.519, 6.066], [0.384, 8.26, 0.251], [7.035, 8.745, 7.761], [3.571, 9.41, 6.062], [1.04, 0.803, 5.521], [0.443, 4.107, 6.592], [6.717, 0.948, 1.447], [6.288, 1.31, 8.865], [6.4, 8.727, 3.21], [2.949, 4.049, 4.407], [0.374, 10.315, 8.482], [3.133, 6.428, 2.077], [8.604, 6.34, 10.016]], "O": [[6.703, 5.88, 0.102], [4.397, 5.684, 4.338], [7.791, 5.569, 8.157], [8.161, 1.573, 4.708], [6.528, 4.12, 2.896], [10.267, 7.355, 4.168], [9.935, 9.883, 10.313], [7.694, 8.209, 9.598], [0.697, 9.855, 1.659], [1.254, 3.621, 0.669], [8.639, 10.699, 1.804], [8.095, 9.648, 4.353], [5.119, 7.09, 2.234], [10.359, 6.068, 6.631], [5.921, 0.141, 3.249], [6.415, 2.575, 6.952], [3.404, 2.689, 7.384], [4.058, 4.731, 1.183], [9.443, 7.31, 1.084], [5.298, 8.572, 5.012], [1.676, 0.739, 9.643], [4.464, 2.646, 4.517], [9.587, 4.708, 3.141], [2.744, 5.506, 9.043], [4.457, 0.268, 9.132], [3.429, 10.167, 1.864], [4.848, 2.017, 1.302], [7.401, 10.792, 7.336], [3.035, 2.791, 9.905], [9.135, 3.819, 6.097], [5.014, 5.0, 7.502], [1.89, 5.395, 5.693], [8.051, 2.707, 8.79], [2.516, 2.561, 2.647], [1.649, 5.207, 3.105], [10.45, 8.962, 7.025], [2.246, 7.837, 3.548], [5.025, 8.072, 7.538], [2.288, 7.818, 6.984], [1.124, 2.829, 5.014], [7.654, 2.729, 0.89], [5.571, 3.401, 9.48], [7.509, 6.91, 3.254], [7.021, 5.357, 5.4], [10.24, 1.754, 10.574], [2.613, 10.607, 4.37], [4.828, 0.376, 6.195], [10.702, 6.985, 9.244], [8.132, 7.769, 6.298], [2.228, 10.778, 7.118], [4.412, 8.127, 10.44], [1.891, 8.951, 9.568], [10.544, 10.245, 4.569], [10.381, 1.548, 2.669], [10.541, 1.132, 7.213], [0.593, 3.699, 8.613], [6.756, 8.925, 1.183], [1.702, 6.745, 0.658], [9.636, 4.669, 10.613], [7.116, 0.203, 10.347]]}}, "structure_relaxed_by_dft": {"cubic_cell_side_angstrom": 10.768, "positions_angstrom": {"Ga": [[0.493, 7.393, 7.483], [9.222, 6.529, 2.723], [1.95, 9.527, 2.975], [6.618, 4.16, 8.066], [10.301, 0.416, 1.049], [8.138, 9.471, 0.097], [3.831, 4.083, 8.672], [9.503, 8.714, 5.314], [8.492, 5.87, 6.428], [6.023, 5.753, 3.407], [5.841, 7.432, 0.491], [9.214, 0.324, 3.585], [3.161, 3.094, 0.965], [4.755, 2.217, 6.198], [1.032, 2.459, 9.892], [3.033, 1.19, 8.404], [1.166, 6.512, 4.454], [8.88, 3.017, 10.394]], "In": [[5.973, 3.987, 0.808], [3.966, 1.055, 3.088], [3.384, 9.986, 10.621], [8.038, 3.7, 4.211], [0.455, 3.424, 2.675], [6.648, 0.071, 5.278], [0.892, 5.267, 10.125], [3.337, 7.436, 8.752], [8.669, 1.919, 6.91], [5.215, 6.528, 6.038], [0.393, 8.239, 0.241], [7.019, 8.741, 7.746], [3.565, 9.397, 6.052], [1.05, 0.811, 5.515], [0.458, 4.098, 6.58], [6.69, 0.907, 1.428], [6.286, 1.303, 8.842], [6.369, 8.704, 3.206], [2.953, 4.021, 4.401], [0.386, 10.298, 8.461], [3.123, 6.406, 2.101], [8.575, 6.325, 9.988]], "O": [[6.677, 5.853, 0.096], [4.379, 5.655, 4.324], [7.802, 5.556, 8.13], [8.175, 1.568, 4.694], [6.504, 4.089, 2.881], [10.253, 7.342, 4.144], [9.922, 9.849, 10.265], [7.635, 8.173, 9.587], [0.698, 9.82, 1.658], [1.243, 3.59, 0.667], [8.623, 10.642, 1.789], [8.086, 9.623, 4.339], [5.106, 7.061, 2.227], [10.361, 6.073, 6.555], [5.91, 0.146, 3.251], [6.416, 2.596, 6.903], [3.386, 2.71, 7.331], [4.024, 4.708, 1.172], [9.381, 7.357, 1.063], [5.273, 8.542, 4.994], [1.683, 0.712, 9.679], [4.462, 2.616, 4.485], [9.551, 4.7, 3.112], [2.712, 5.507, 9.021], [4.457, 0.274, 9.128], [3.411, 10.106, 1.881], [4.812, 1.97, 1.261], [7.415, 0.014, 7.315], [3.017, 2.782, 9.841], [9.119, 3.83, 6.071], [5.008, 5.043, 7.496], [1.945, 5.358, 5.727], [8.029, 2.724, 8.766], [2.501, 2.53, 2.643], [1.636, 5.188, 3.132], [10.401, 8.959, 7.017], [2.253, 7.81, 3.59], [5.0, 8.091, 7.519], [2.27, 7.809, 6.924], [1.1, 2.826, 4.986], [7.618, 2.7, 0.903], [5.544, 3.393, 9.445], [7.498, 6.906, 3.244], [6.989, 5.344, 5.365], [10.184, 1.731, 10.513], [2.62, 10.586, 4.383], [4.842, 0.363, 6.201], [10.656, 6.955, 9.216], [8.104, 7.748, 6.284], [2.233, 0.008, 7.126], [4.367, 8.099, 10.418], [1.883, 8.909, 9.523], [10.564, 10.202, 4.541], [10.356, 1.543, 2.637], [10.532, 1.152, 7.201], [0.565, 3.694, 8.596], [6.692, 8.935, 1.182], [1.662, 6.708, 0.703], [9.606, 4.671, 10.638], [7.14, 0.194, 10.3]]}}, "run_times": ["melt and quench on the learned potential PET-MAD-S 1.6 (with VASP's single points, to correct its pressure), 6 runs (100 atoms): 2,728 to 7,718 s each on 16 vCPUs (AMD EPYC).", "r²SCAN+rVV10 relaxation in VASP, 6 runs (100 atoms): 2,694 to 5,645 s each on 16 vCPUs (AMD EPYC, Intel Xeon).", "r²SCAN response to a field in VASP, 4 runs (100 atoms): 1,838 to 3,862 s each on 16 vCPUs (AMD EPYC).", "r²SCAN+rVV10 force constants in VASP, 4 runs (100 atoms): 1,578 to 3,280 s each on 16 vCPUs (AMD EPYC, Intel Xeon).", "r²SCAN+rVV10 elastic constants in VASP, 6 runs (100 atoms): 2,296 to 4,958 s each on 16 vCPUs (AMD EPYC, Intel Xeon).", "HSE06 levels in VASP, 4 runs (100 atoms): 258 to 480 s each on 16 vCPUs (AMD EPYC).", "r²SCAN optical spectrum in VASP, 4 runs (100 atoms): 1,390 to 2,094 s each on 16 vCPUs (AMD EPYC)."]}